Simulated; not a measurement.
{"formula": "PbSe", "space_group": "Fm-3m", "property": "refractive index and optical absorption", "method": {"name": "r²SCAN with spin–orbit coupling, by independent particles, with the shift that would give HSE06's gap without the coupling, and without excitons, local fields or phonons", "program": "dft"}, "notes": ["Optical spectrum by independent particles, in the DFT code with r²SCAN and spin–orbit coupling, on the structure that r²SCAN+rVV10 relaxed, without excitons, local fields or phonons. Each transition is smeared by 0.1 eV, which limits how well an onset is placed.", "The remaining notes are on the crystal's structure and ground state.", "Without spin–orbit coupling, the gap in r²SCAN+rVV10 of a compound of Pb, Bi or Po can be far wider than the real one, as it is in PbTe and Bi₂Te₃.", "With spin–orbit coupling a gap in r²SCAN+rVV10 is usually too narrow, so it needn't be nearer the real one than the gap without."], "caution": "Some of these results are doubtful; see the notes after them.", "structure": {"cell": {"a": 6.14}, "sites": [["Pb", "4a", 0, 0, 0], ["Se", "4b", 0.5, 0.5, 0.5]], "relaxed_in": "r²SCAN+rVV10", "starting_structure": "a calculated one from the Open Quantum Materials Database"}, "values": {"refractive_index_at_589_nm": null, "onset_of_direct_absorption_at_1_per_μm_eV": null}, "measured": ["The measured band gap is 0.145 eV, at 4.2 K, by magneto-optical Landau-level spectroscopy, on a film, taken here to be of the form with space group Fm-3m (Krizman et al., arXiv:1810.10490, 2018).", "The measured electronic permittivity is 23, from the refractive index (quoted by Egerton, thesis, 1968).", "A measured gap includes the effects of vibrations and of spin–orbit coupling, which usually narrow it, and an optical one is lower again by the exciton's binding. Where the gap is indirect, a value that isn't said to be direct or indirect may be the lowest direct gap."], "ground_state": {"method": "r²SCAN+rVV10", "program": "dft", "energy_above_hull_meV_per_atom": 0, "magnetic_order": "none"}, "notes_on_the_results": {"notes": ["Since the unshifted direct gap with the coupling is so narrow, none of the figures in these notes is given as a value.", "Every transition is moved up by 0.12 eV, which without the coupling would make the least direct gap 0.72 eV, as in HSE06. The coupling narrows r²SCAN's least direct gap by 0.56 eV, to 0.05 eV, which the shift makes 0.17 eV. It narrows r²SCAN's band gap by 0.55 eV, and the same change turns the 0.72 eV in HSE06 into 0.17 eV.", "Averaged over polarisations, absorption reaches 1 per μm (10⁴ cm⁻¹) at 0.17 eV, which is at the band gap of 0.17 eV, and 10 per μm at 1.05 eV. At 589 nm (2.10 eV) it is 42 per μm.", "Up to 7 eV, the mean ε₂, smoothed by 0.1 eV, has a peak of 38 at 2.7 eV.", "With the ions held, the mean permittivity is 49.70 in the static limit, for a long-wave index of 7.05. At 589 nm the refractive index is 5.16. That photon's energy lies above the direct gap, so the index there is the real part of a complex one, and can change fast with the wavelength. The index rises by 0.3664 from 656 to 486 nm, for an Abbe number of 11.4, which doesn't count, since the crystal absorbs at or near those wavelengths.", "Sunlight (AM1.5G) offers 69.0 mA/cm² above the band gap of 0.17 eV, of which a film 500 nm thick on a mirror, with no reflection at its front, absorbs 68.5. With only the radiative loss of a perfect absorber with that gap, the film's efficiency would be 0.8%.", "Without the coupling, by the same functional and shift, absorption would reach 1 per μm at 0.98 eV, which is 0.26 eV above its band gap of 0.72 eV; at 589 nm the absorption would be 22 per μm and the index 5.35; the film's efficiency would be 20.7%.", "The shift exceeds the unshifted direct gap with the coupling, so the strength of the absorption near the edge is uncertain. With the coupling the unshifted direct gap is under 0.15 eV. In this sum one k-point at so narrow a gap stands for its whole cell of the mesh, or is missed, so the absorption near the edge and the permittivity can be out several times over.", "The remaining notes are on the crystal's structure and ground state.", "The crystal's relaxation moved far from the starting structure.", "The crystal's relaxation began in space group I4/mmm with 6 atoms in the primitive cell, and ended within 0.03 Å of the higher symmetry of space group Fm-3m.", "An estimate puts this formula's other structure higher. It rests on a stored DFT result in the DFT code's r²SCAN+rVV10."], "on_the_method": {"known_error": "Our tests don't cover a spectrum that fails its checks."}}, "run_times": {"this_property": ["r²SCAN single point, 2 runs (2 atoms): 5 s (6×6×6 k-mesh) and 5 s (9×9×9 k-mesh) on 4 vCPUs (Intel Xeon).", "r²SCAN single point with band energies, 2 runs (2 atoms, 7×7×7 k-mesh): 3 s (bands at 3 k-points) and 5 s (bands at 73 k-points) on 4 vCPUs (Intel Xeon).", "HSE06 single point (2 atoms, 6×6×6 k-mesh): 6 s on 16 vCPUs (AMD EPYC).", "r²SCAN+SOC single point with band energies (2 atoms, 6×6×6 k-mesh, with a search for the band edges over many further k-points): 6 s on 4 vCPUs (Intel Xeon).", "r²SCAN+SOC ground state and band symmetries (2 atoms, 6×6×6 k-mesh): 4 s on 16 vCPUs (AMD EPYC).", "r²SCAN+SOC single point with independent-particle optics (2 atoms, 8×8×8 k-mesh, 40×40×40 k-mesh for the optics, 54 bands): 53 s on 16 vCPUs (AMD EPYC).", "r²SCAN single point with independent-particle optics, 2 runs (2 atoms, 8×8×8 k-mesh, 27 bands): 13 s (k·p interpolation between the k-points) and 37 s (40×40×40 k-mesh for the optics) on 4 vCPUs (Intel Xeon).", "Together these used 22 vCPU-minutes."]}}